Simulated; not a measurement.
{"formula": "Tl3VSe4", "space_group": "I-43m", "property": "point defect", "of": {"defect": "interstitial H"}, "method": {"name": "DD-RSH-CAM supercell at one k-point, with the atoms held where r²SCAN+rVV10 left them after a search in PBEsol, and corrected for its size", "program": "VASP 6.6.1, with our DFT code for the band gap and the permittivities, and pydefect 0.10.1 for the correction"}, "notes": ["Charges from +1 to −1 were calculated, in a supercell of 48 atoms whose images lie 10.9 Å apart. There, at one mean-value k-point, away from Γ, VASP relaxed ten defect structures with PBEsol, and then, with r²SCAN+rVV10, the best at each charge that the defect held. A relaxation stops, often at its first step in the second functional, once it is predicted to gain under 4 meV more in the first or 8 meV in the second, and that gain is counted. One that runs out of steps may have up to 50 meV left. The size correction (after Kumagai and Oba) uses a static permittivity of 21.", "Only its likeliest places were calculated, so a lower one may have been missed. Only the nearest neighbours are listed, so longer bonds may be left out.", "The remaining notes are on the crystal's structure and ground state.", "The gap in r²SCAN+rVV10 is typically 20 to 30% too narrow, by our tests."], "caution": "Some of these results are doubtful; see the notes after them.", "structure": {"cell": {"a": 7.729}, "sites": [["Tl", "6b", 0, 0.5, 0.5], ["V", "2a", 0, 0, 0], ["Se", "8c", 0.1703, 0.1703, 0.1703]], "relaxed_in": "r²SCAN+rVV10", "starting_structure": "a calculated one from the Materials Project"}, "values": {"host_band_gap_eV": 2.59, "stable_charges": [1, 0], "transition_levels": [{"charges": "+1/0", "above_valence_band_eV": 0.56, "below_conduction_band_eV": 2.03}]}, "ground_state": {"method": "r²SCAN+rVV10", "program": "our DFT code", "energy_above_hull_meV_per_atom": 0, "magnetic_order": "none"}, "notes_on_the_results": {"notes": ["VASP then ran DD-RSH-CAM on three of the defect's structures and on the perfect cell, with the atoms held. Those are the states that were stable in r²SCAN or might become so, and the hybrid hasn't tested any other charge. The valence-band top is the perfect cell's highest level, moved by r²SCAN's step from its k-point to the true top, and the gap of 2.6 eV is DD-RSH-CAM's by our DFT code. These values leave out spin–orbit coupling, which narrows the ground state's gap by 0.02 eV. DD-RSH-CAM's share of exact exchange falls from 100% at short range to 12% at long range, which is the inverse of the crystal's electronic permittivity, and is half way between at 0.4 Å. Where a band edge is made of d levels whose shell isn't full, DD-RSH-CAM's gap can be far too wide: by 1 to 3 eV in the monoxides from MnO to NiO (Liu et al., 2020, J. Phys.: Condens. Matter 32, 015502). In our tests it is 0.7 eV too wide in TiO₂, whose shell is empty, and in LiCoO₂, whose cobalt has no moment, it is 6.5 eV where HSE06 gives 4.2.", "As the Fermi level rises through the gap, the defect's charge goes from +1 to 0. (+1/0) lies 0.56 eV above the valence-band top and 2.03 eV below the conduction-band bottom. No negative state was found to be stable in the gap.", "Counting from the valence-band top, the study from r²SCAN+rVV10's energies, in HSE06's gap of 2.3 eV, has (+1/0) at 1.39 eV; (0/−1) at 1.98 eV. That puts (+1/0) 0.92 eV and (0/−1) 0.32 eV below HSE06's conduction-band bottom.", "At a charge of +1, it has 1 Se at 1.48 Å. At a charge of 0, with one unpaired electron and 68% of the atoms' spin on one V, it has 1 Se at 1.47 Å.", "At a charge of 0, DD-RSH-CAM leaves a force of 0.8 eV/Å, net of any in the perfect cell, on an atom, so that state might gain up to some tenths of an eV by relaxing."], "on_the_method": {"known_error": "This sort of defect wasn't checked systematically, but donors' levels deeper than 0.1 eV were 0.4 eV from measured ones on average, and anion vacancies' 0.2 eV."}}, "run_times": {"this_property": ["Our DFT code, r²SCAN DFPT permittivity and Born charges with their ground state (8 atoms, 4×4×4 k-mesh, further k-points of its own for the field's response): 50 s on 4 vCPUs (AMD EPYC).", "Our DFT code, RPA@r²SCAN dielectric matrix at one q-point with its ground state (8 atoms, 2 k-points, 963 empty bands, 150 eV screening cutoff): 10 s on 16 vCPUs (AMD EPYC).", "Our DFT code, DD-RSH-CAM single point (8 atoms, 4×4×4 k-mesh): 40 s on 16 vCPUs (Intel Xeon).", "Our DFT code, r²SCAN single point, 2 runs (8 atoms): 6 s (4×4×4 k-mesh) and 10 s (6×6×6 k-mesh) on 4 vCPUs (AMD EPYC).", "Our DFT code, r²SCAN single point with band energies, 2 runs (8 atoms, 4×4×4 k-mesh): 10 s (bands at 19 k-points) and 11 s (bands at 7 k-points) on 4 vCPUs (AMD EPYC).", "Our DFT code, HSE06 single point (8 atoms, 4×4×4 k-mesh): 25 s on 16 vCPUs (Intel Xeon).", "Our DFT code, r²SCAN single point with band energies (8 atoms, 5×5×5 k-mesh, bands at 4 k-points): 14 s on 4 vCPUs (Intel Xeon).", "Our DFT code, r²SCAN DFPT Γ-point phonons, permittivity and Born charges with their ground state (8 atoms, 4×4×4 k-mesh, further k-points of its own for the field's response): 1.7 min on 4 vCPUs (Intel Xeon).", "pydefect, finite-size charge corrections, 12 runs: 1 to 2 s each on 4 vCPUs (AMD EPYC), summing to 15 s.", "Its runs, timed or not, include those on the perfect crystal, and the semilocal search for the defect's structures."]}}